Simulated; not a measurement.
{"material": "amorphous P₀.₆Hf₀.₄O₁.₆₇N₀.₄₂ on GaN", "family": "amorphous insulators on GaN and silicon carbide", "design": {"channel": "GaN", "host": "P", "guest": "Hf", "share": 0.4, "nitrogen": 0.2}, "what": "one periodic stack of amorphous P₀.₆Hf₀.₄O₁.₆₇N₀.₄₂ and GaN(0001), with two interfaces", "formula": "Ga120Hf15H18N138O67P22", "method": "Quenched from the melt with the learned potential PET-MAD, and partly relaxed in r²SCAN with the channel's inner planes held. The barriers use this stack's line-up, HSE06 edges for the channel, and dielectric-dependent PBE0 edges for the vibrating glass. The channel is two mirrored halves, whose backs are capped with hydrogen and face each other across a gap.", "check_against_measurements": {"summary": "Barriers for holes were compared with 18 photoemission values from three groups, mostly of simple oxides on GaN. A change of insulator within one group's values was 0.63 eV off, against 1.03 eV for predicting no change, but among the metal oxides alone it was hardly better than predicting no change. Barriers for electrons failed the same check (1.6 eV off, no better than no change), and oxynitrides, the interface's own dipole and the other properties are unchecked.", "properties": {"barrier for holes": {"bar": "missed, with an error in a change of 0.63 eV, where 0.5 was allowed and predicting no change gives 1.03", "least_change_taken_as_resolved": "0.65 eV"}}, "failed": {"barrier for electrons": "an error in a change of 1.63 eV, against a bar of 0.50 and 1.60 for predicting no change"}}, "known_limit": "Against 12 measured cases on GaN and SiC, ten of this method's conduction edges were within about 0.8 eV, as often high as low. MgO's was about 3 eV too low, and that of an oxide of Al and Ti 1.5 eV too high. So a change in the barrier for electrons between insulators was no better than predicting none.", "caveats": ["By our own rule, a cell is partly crystallised if its cations' strongest Bragg peak is over half a perfect crystal's. Glassy ones have 0.15 to 0.4 of it, and some lie between.", "The hybrid's gaps of these glasses can miss those of real films by about 2 eV either way. Silica's is 9.9 eV against a measured 8.9 (Afanas'ev and Stesmans, 2000), and MgO's barriers on GaN are 2.3 eV for holes and 0.1 for electrons, against a measured 1.2 and 2.8 (Supardan and colleagues, 2019)."], "quench_ps": 13.8, "partly_crystallised": false, "strongest_bragg_peak_of_the_cations": 0.207, "barriers_ev": {"electrons": 2.86, "holes": 1.005}, "r2scan_gap_at_one_k_point_ev": 0.006, "largest_force_left_ev_angstrom": 0.295, "structure_from_learned_potential": {"lattice_angstrom": [[9.567, 5.524, 0.0], [-9.567, 5.524, 0.0], [0.0, 0.0, 48.594]], "sites_fractional": [["Ga", 0.9958, 0.496, 0.5761], ["Ga", 0.1658, 0.8338, 0.5753], ["Ga", 0.9993, 0.9992, 0.5803], ["Ga", 0.1611, 0.3297, 0.5783], ["Ga", 0.3274, 0.6625, 0.5757], ["Ga", 0.3291, 0.1628, 0.5762], ["Ga", 0.5025, 0.5008, 0.5768], ["Ga", 0.6686, 0.831, 0.5799], ["Ga", 0.4985, 0.9958, 0.5748], ["Ga", 0.6626, 0.3254, 0.5766], ["Ga", 0.8376, 0.6662, 0.5767], ["Ga", 0.8294, 0.1655, 0.5773], ["N", 0.1594, 0.6647, 0.563], ["N", 0.3339, 0.9989, 0.5628], ["N", 0.1625, 0.1645, 0.5642], ["N", 0.3317, 0.4949, 0.5647], ["N", 0.5004, 0.8276, 0.5645], ["N", 0.4973, 0.3309, 0.565], ["N", 0.6702, 0.6665, 0.5641], ["N", 0.8334, 0.999, 0.566], ["N", 0.6651, 0.163, 0.5622], ["N", 0.8271, 0.4952, 0.5639], ["N", 0.9986, 0.835, 0.5637], ["N", 0.9959, 0.3311, 0.5639], ["Ga", 0.1654, 0.6665, 0.5233], ["Ga", 0.3336, 0.0001, 0.5232], ["Ga", 0.1652, 0.166, 0.5243], ["Ga", 0.3328, 0.4984, 0.5242], ["Ga", 0.501, 0.8324, 0.5241], ["Ga", 0.4997, 0.333, 0.5242], ["Ga", 0.6676, 0.6672, 0.5241], ["Ga", 0.8338, 0.9996, 0.5251], ["Ga", 0.6672, 0.1666, 0.5231], ["Ga", 0.8323, 0.4995, 0.5238], ["Ga", 0.9996, 0.8343, 0.5239], ["Ga", 0.9994, 0.3327, 0.5239], ["N", 0.0, 0.5, 0.5108], ["N", 0.1667, 0.8333, 0.5108], ["N", 0.0, 0.0, 0.5108], ["N", 0.1667, 0.3333, 0.5108], ["N", 0.3333, 0.6667, 0.5108], ["N", 0.3333, 0.1667, 0.5108], ["N", 0.5, 0.5, 0.5108], ["N", 0.6667, 0.8333, 0.5108], ["N", 0.5, 0.0, 0.5108], ["N", 0.6667, 0.3333, 0.5108], ["N", 0.8333, 0.6667, 0.5108], ["N", 0.8333, 0.1667, 0.5108], ["Ga", 0.0, 0.5, 0.4705], ["Ga", 0.1667, 0.8333, 0.4705], ["Ga", 0.0, 0.0, 0.4705], ["Ga", 0.1667, 0.3333, 0.4705], ["Ga", 0.3333, 0.6667, 0.4705], ["Ga", 0.3333, 0.1667, 0.4705], ["Ga", 0.5, 0.5, 0.4705], ["Ga", 0.6667, 0.8333, 0.4705], ["Ga", 0.5, 0.0, 0.4705], ["Ga", 0.6667, 0.3333, 0.4705], ["Ga", 0.8333, 0.6667, 0.4705], ["Ga", 0.8333, 0.1667, 0.4705], ["N", 0.1667, 0.6667, 0.4573], ["N", 0.3333, 1.0, 0.4573], ["N", 0.1667, 0.1667, 0.4573], ["N", 0.3333, 0.5, 0.4573], ["N", 0.5, 0.8333, 0.4573], ["N", 0.5, 0.3333, 0.4573], ["N", 0.6667, 0.6667, 0.4573], ["N", 0.8333, 1.0, 0.4573], ["N", 0.6667, 0.1667, 0.4573], ["N", 0.8333, 0.5, 0.4573], ["N", 0.0, 0.8333, 0.4573], ["N", 1.0, 0.3333, 0.4573], ["Ga", 0.1667, 0.6667, 0.4171], ["Ga", 0.3333, 1.0, 0.4171], ["Ga", 0.1667, 0.1667, 0.4171], ["Ga", 0.3333, 0.5, 0.4171], ["Ga", 0.5, 0.8333, 0.4171], ["Ga", 0.5, 0.3333, 0.4171], ["Ga", 0.6667, 0.6667, 0.4171], ["Ga", 0.8333, 1.0, 0.4171], ["Ga", 0.6667, 0.1667, 0.4171], ["Ga", 0.8333, 0.5, 0.4171], ["Ga", 0.0, 0.8333, 0.4171], ["Ga", 1.0, 0.3333, 0.4171], ["N", 0.0, 0.5, 0.4039], ["N", 0.1667, 0.8333, 0.4039], ["N", 0.0, 0.0, 0.4039], ["N", 0.1667, 0.3333, 0.4039], ["N", 0.3333, 0.6667, 0.4039], ["N", 0.3333, 0.1667, 0.4039], ["N", 0.5, 0.5, 0.4039], ["N", 0.6667, 0.8333, 0.4039], ["N", 0.5, 0.0, 0.4039], ["N", 0.6667, 0.3333, 0.4039], ["N", 0.8333, 0.6667, 0.4039], ["N", 0.8333, 0.1667, 0.4039], ["Ga", 0.0, 0.5, 0.3636], ["Ga", 0.1667, 0.8333, 0.3636], ["Ga", 0.0, 0.0, 0.3636], ["Ga", 0.1667, 0.3333, 0.3636], ["Ga", 0.3333, 0.6667, 0.3636], ["Ga", 0.3333, 0.1667, 0.3636], ["Ga", 0.5, 0.5, 0.3636], ["Ga", 0.6667, 0.8333, 0.3636], ["Ga", 0.5, 0.0, 0.3636], ["Ga", 0.6667, 0.3333, 0.3636], ["Ga", 0.8333, 0.6667, 0.3636], ["Ga", 0.8333, 0.1667, 0.3636], ["N", 0.1667, 0.6667, 0.3504], ["N", 0.3333, 1.0, 0.3504], ["N", 0.1667, 0.1667, 0.3504], ["N", 0.3333, 0.5, 0.3504], ["N", 0.5, 0.8333, 0.3504], ["N", 0.5, 0.3333, 0.3504], ["N", 0.6667, 0.6667, 0.3504], ["N", 0.8333, 1.0, 0.3504], ["N", 0.6667, 0.1667, 0.3504], ["N", 0.8333, 0.5, 0.3504], ["N", 0.0, 0.8333, 0.3504], ["N", 1.0, 0.3333, 0.3504], ["H", 0.3333, 1.0, 0.3294], ["H", 0.1667, 0.1667, 0.3294], ["H", 0.3333, 0.5, 0.3294], ["H", 0.5, 0.8333, 0.3294], ["H", 0.6667, 0.6667, 0.3294], ["H", 0.6667, 0.1667, 0.3294], ["H", 0.8333, 0.5, 0.3294], ["H", 0.0, 0.8333, 0.3294], ["H", 1.0, 0.3333, 0.3294], ["Ga", 0.0015, 0.5016, 0.9985], ["Ga", 0.174, 0.827, 0.998], ["Ga", 0.0081, 0.0044, 0.9967], ["Ga", 0.1746, 0.3315, 0.0017], ["Ga", 0.3284, 0.6528, 0.9994], ["Ga", 0.3338, 0.1635, 0.0011], ["Ga", 0.5051, 0.5019, 0.9995], ["Ga", 0.6683, 0.8313, 0.0006], ["Ga", 0.5022, 0.0, 0.001], ["Ga", 0.6669, 0.3337, 0.0032], ["Ga", 0.8367, 0.6666, 0.0002], ["Ga", 0.8349, 0.1682, 0.0007], ["N", 0.1663, 0.6622, 0.0139], ["N", 0.3344, 0.9957, 0.013], ["N", 0.1689, 0.1638, 0.0154], ["N", 0.3406, 0.4987, 0.0146], ["N", 0.4976, 0.8288, 0.0118], ["N", 0.499, 0.3335, 0.0135], ["N", 0.6705, 0.6672, 0.0144], ["N", 0.8359, 0.0003, 0.0119], ["N", 0.6678, 0.1652, 0.0153], ["N", 0.8338, 0.5003, 0.0141], ["N", 0.0076, 0.8341, 0.0108], ["N", 0.0051, 0.3344, 0.012], ["Ga", 0.1664, 0.6663, 0.0532], ["Ga", 0.3328, 0.999, 0.0532], ["Ga", 0.1664, 0.1657, 0.0539], ["Ga", 0.3348, 0.5003, 0.0538], ["Ga", 0.4993, 0.8322, 0.0527], ["Ga", 0.499, 0.3338, 0.0535], ["Ga", 0.667, 0.6663, 0.0536], ["Ga", 0.8347, 0.0001, 0.0526], ["Ga", 0.6667, 0.1662, 0.0543], ["Ga", 0.8341, 0.5009, 0.0536], ["Ga", 0.002, 0.8345, 0.0519], ["Ga", 0.001, 0.3342, 0.0528], ["N", 0.0, 0.5, 0.0666], ["N", 0.1667, 0.8333, 0.0666], ["N", 0.0, 0.0, 0.0666], ["N", 0.1667, 0.3333, 0.0666], ["N", 0.3333, 0.6667, 0.0666], ["N", 0.3333, 0.1667, 0.0666], ["N", 0.5, 0.5, 0.0666], ["N", 0.6667, 0.8333, 0.0666], ["N", 0.5, 0.0, 0.0666], ["N", 0.6667, 0.3333, 0.0666], ["N", 0.8333, 0.6667, 0.0666], ["N", 0.8333, 0.1667, 0.0666], ["Ga", 0.0, 0.5, 0.1069], ["Ga", 0.1667, 0.8333, 0.1069], ["Ga", 0.0, 0.0, 0.1069], ["Ga", 0.1667, 0.3333, 0.1069], ["Ga", 0.3333, 0.6667, 0.1069], ["Ga", 0.3333, 0.1667, 0.1069], ["Ga", 0.5, 0.5, 0.1069], ["Ga", 0.6667, 0.8333, 0.1069], ["Ga", 0.5, 0.0, 0.1069], ["Ga", 0.6667, 0.3333, 0.1069], ["Ga", 0.8333, 0.6667, 0.1069], ["Ga", 0.8333, 0.1667, 0.1069], ["N", 0.1667, 0.6667, 0.1201], ["N", 0.3333, 1.0, 0.1201], ["N", 0.1667, 0.1667, 0.1201], ["N", 0.3333, 0.5, 0.1201], ["N", 0.5, 0.8333, 0.1201], ["N", 0.5, 0.3333, 0.1201], ["N", 0.6667, 0.6667, 0.1201], ["N", 0.8333, 1.0, 0.1201], ["N", 0.6667, 0.1667, 0.1201], ["N", 0.8333, 0.5, 0.1201], ["N", 0.0, 0.8333, 0.1201], ["N", 1.0, 0.3333, 0.1201], ["Ga", 0.1667, 0.6667, 0.1603], ["Ga", 0.3333, 1.0, 0.1603], ["Ga", 0.1667, 0.1667, 0.1603], ["Ga", 0.3333, 0.5, 0.1603], ["Ga", 0.5, 0.8333, 0.1603], ["Ga", 0.5, 0.3333, 0.1603], ["Ga", 0.6667, 0.6667, 0.1603], ["Ga", 0.8333, 1.0, 0.1603], ["Ga", 0.6667, 0.1667, 0.1603], ["Ga", 0.8333, 0.5, 0.1603], ["Ga", 0.0, 0.8333, 0.1603], ["Ga", 1.0, 0.3333, 0.1603], ["N", 0.0, 0.5, 0.1735], ["N", 0.1667, 0.8333, 0.1735], ["N", 0.0, 0.0, 0.1735], ["N", 0.1667, 0.3333, 0.1735], ["N", 0.3333, 0.6667, 0.1735], ["N", 0.3333, 0.1667, 0.1735], ["N", 0.5, 0.5, 0.1735], ["N", 0.6667, 0.8333, 0.1735], ["N", 0.5, 0.0, 0.1735], ["N", 0.6667, 0.3333, 0.1735], ["N", 0.8333, 0.6667, 0.1735], ["N", 0.8333, 0.1667, 0.1735], ["Ga", 0.0, 0.5, 0.2138], ["Ga", 0.1667, 0.8333, 0.2138], ["Ga", 0.0, 0.0, 0.2138], ["Ga", 0.1667, 0.3333, 0.2138], ["Ga", 0.3333, 0.6667, 0.2138], ["Ga", 0.3333, 0.1667, 0.2138], ["Ga", 0.5, 0.5, 0.2138], ["Ga", 0.6667, 0.8333, 0.2138], ["Ga", 0.5, 0.0, 0.2138], ["Ga", 0.6667, 0.3333, 0.2138], ["Ga", 0.8333, 0.6667, 0.2138], ["Ga", 0.8333, 0.1667, 0.2138], ["N", 0.1667, 0.6667, 0.227], ["N", 0.3333, 1.0, 0.227], ["N", 0.1667, 0.1667, 0.227], ["N", 0.3333, 0.5, 0.227], ["N", 0.5, 0.8333, 0.227], ["N", 0.5, 0.3333, 0.227], ["N", 0.6667, 0.6667, 0.227], ["N", 0.8333, 1.0, 0.227], ["N", 0.6667, 0.1667, 0.227], ["N", 0.8333, 0.5, 0.227], ["N", 0.0, 0.8333, 0.227], ["N", 1.0, 0.3333, 0.227], ["H", 0.3333, 1.0, 0.2479], ["H", 0.1667, 0.1667, 0.2479], ["H", 0.3333, 0.5, 0.2479], ["H", 0.5, 0.8333, 0.2479], ["H", 0.6667, 0.6667, 0.2479], ["H", 0.6667, 0.1667, 0.2479], ["H", 0.8333, 0.5, 0.2479], ["H", 0.0, 0.8333, 0.2479], ["H", 1.0, 0.3333, 0.2479], ["P", 0.9463, 0.5865, 0.6317], ["N", 0.1523, 0.4551, 0.669], ["O", 0.5412, 0.908, 0.7105], ["O", 0.9315, 0.7734, 0.6743], ["P", 0.6448, 0.144, 0.6244], ["O", 0.4464, 0.6493, 0.7056], ["O", 0.2068, 0.8146, 0.7821], ["O", 0.0383, 0.3256, 0.9392], ["O", 0.6877, 0.216, 0.9236], ["O", 0.146, 0.3686, 0.8889], ["O", 0.7172, 0.707, 0.8657], ["Hf", 0.2749, 0.6325, 0.6495], ["N", 0.6515, 0.2969, 0.749], ["N", 0.3725, 0.791, 0.8814], ["P", 0.1972, 0.1707, 0.9525], ["O", 0.8147, 0.683, 0.9625], ["Hf", 0.5591, 0.5546, 0.7156], ["N", 0.1992, 0.991, 0.6587], ["P", 0.5911, 0.6566, 0.6326], ["N", 0.0451, 0.0594, 0.9605], ["O", 0.5192, 0.0097, 0.6125], ["O", 0.311, 0.7267, 0.7347], ["O", 0.1443, 0.5709, 0.8663], ["Hf", 0.6989, 0.0974, 0.6909], ["O", 0.9876, 0.3316, 0.8487], ["Hf", 0.2398, 0.4271, 0.9297], ["O", 0.7547, 0.9686, 0.6722], ["O", 0.8947, 0.2478, 0.6718], ["O", 0.3854, 0.122, 0.7436], ["O", 0.3143, 0.1425, 0.9634], ["P", 0.795, 0.6224, 0.6721], ["O", 0.8063, 0.3671, 0.706], ["Hf", 0.0683, 0.8902, 0.8586], ["O", 0.7837, 0.1501, 0.6151], ["O", 0.2327, 0.2338, 0.9234], ["P", 0.4092, 0.767, 0.7105], ["O", 0.6341, 0.6418, 0.7492], ["O", 0.544, 0.5255, 0.6146], ["N", 0.9307, 0.4224, 0.752], ["P", 0.7781, 0.7823, 0.8934], ["O", 0.1424, 0.5421, 0.7771], ["N", 0.6928, 0.6677, 0.6583], ["N", 0.1796, 0.8823, 0.7232], ["P", 0.4174, 0.1471, 0.866], ["O", 0.2571, 0.1299, 0.7029], ["O", 0.4864, 0.3515, 0.7204], ["P", 0.2354, 0.0373, 0.7302], ["O", 0.9339, 0.8373, 0.8947], ["O", 0.3223, 0.7714, 0.6837], ["N", 0.6915, 0.805, 0.618], ["P", 0.1704, 0.9954, 0.6251], ["O", 0.551, 0.5428, 0.9616], ["Hf", 0.9052, 0.3782, 0.9338], ["O", 0.4236, 0.8135, 0.9367], ["O", 0.7288, 0.8965, 0.8903], ["P", 0.6488, 0.1818, 0.9535], ["O", 0.949, 0.4724, 0.6139], ["P", 0.9482, 0.2314, 0.8231], ["P", 0.1866, 0.1128, 0.6745], ["Hf", 0.0515, 0.1062, 0.7786], ["O", 0.9319, 0.4026, 0.892], ["O", 0.0662, 0.205, 0.8164], ["O", 0.7938, 0.2, 0.9646], ["O", 0.2538, 0.2566, 0.6617], ["P", 0.2681, 0.7092, 0.9459], ["O", 0.0437, 0.7683, 0.8251], ["P", 0.7911, 0.3111, 0.7361], ["O", 0.3194, 0.8547, 0.8328], ["O", 0.0479, 0.6207, 0.7079], ["N", 0.0198, 0.9868, 0.6201], ["O", 0.6395, 0.3064, 0.9656], ["Hf", 0.9701, 0.458, 0.6802], ["O", 0.8667, 0.9547, 0.7695], ["Hf", 0.5186, 0.7674, 0.9075], ["O", 0.2936, 0.1328, 0.6137], ["O", 0.6434, 0.2753, 0.6137], ["O", 0.9551, 0.5119, 0.9633], ["O", 0.6684, 0.8047, 0.9627], ["N", 0.8281, 0.5128, 0.6568], ["O", 0.8126, 0.0991, 0.8286], ["O", 0.5572, 0.8767, 0.846], ["Hf", 0.7893, 0.7566, 0.7751], ["O", 0.9355, 0.3262, 0.8006], ["Hf", 0.8464, 0.8926, 0.6505], ["O", 0.405, 0.5727, 0.9086], ["Hf", 0.7442, 0.8803, 0.8411], ["N", 0.0855, 0.6551, 0.6507], ["O", 0.1807, 0.8722, 0.6129], ["O", 0.1443, 0.074, 0.7466], ["P", 0.0842, 0.8237, 0.7952], ["N", 0.1791, 0.6281, 0.9184], ["P", 0.6826, 0.679, 0.9513], ["O", 0.0293, 0.0707, 0.6761], ["O", 0.5388, 0.1595, 0.7032], ["Hf", 0.0706, 0.2668, 0.6524], ["Hf", 0.1394, 0.7979, 0.6845], ["O", 0.1182, 0.9775, 0.7975], ["O", 0.4642, 0.6455, 0.6474], ["P", 0.5268, 0.2364, 0.7279], ["P", 0.0537, 0.4134, 0.8756], ["O", 0.4948, 0.0497, 0.8638], ["O", 0.2751, 0.6406, 0.6107], ["N", 0.0753, 0.2829, 0.7618], ["N", 0.2594, 0.0618, 0.8623], ["N", 0.682, 0.6939, 0.9189], ["O", 0.7087, 0.7543, 0.8101], ["O", 0.779, 0.1664, 0.7301], ["O", 0.2212, 0.8018, 0.9615], ["N", 0.27, 0.5881, 0.9634], ["O", 0.7404, 0.5761, 0.7013], ["N", 0.9592, 0.7246, 0.7734], ["P", 0.031, 0.3876, 0.7712], ["P", 0.2071, 0.6988, 0.8883], ["O", 0.9029, 0.6747, 0.6142], ["O", 0.6265, 0.134, 0.6552], ["O", 0.1137, 0.308, 0.6143], ["O", 0.5302, 0.0424, 0.9632], ["P", 0.429, 0.8893, 0.8532], ["Hf", 0.1047, 0.6706, 0.7513], ["O", 0.1263, 0.7723, 0.8832], ["O", 0.2474, 0.3259, 0.9675], ["O", 0.9434, 0.9547, 0.8456]]}, "structure_after_r2scan": {"lattice_angstrom": [[9.567, 5.524, 0.0], [-9.567, 5.524, 0.0], [0.0, 0.0, 48.594]], "sites_fractional": [["Ga", 0.9974, 0.4997, 0.5769], ["Ga", 0.167, 0.8374, 0.5749], ["Ga", 0.0001, 0.002, 0.5798], ["Ga", 0.1613, 0.3322, 0.5783], ["Ga", 0.3272, 0.6641, 0.5758], ["Ga", 0.3305, 0.1664, 0.5756], ["Ga", 0.5031, 0.5046, 0.5778], ["Ga", 0.6714, 0.8336, 0.5803], ["Ga", 0.4994, 0.998, 0.5749], ["Ga", 0.6639, 0.3281, 0.5765], ["Ga", 0.839, 0.6691, 0.5765], ["Ga", 0.8307, 0.1681, 0.5772], ["N", 0.1602, 0.6677, 0.5631], ["N", 0.3357, 0.002, 0.5626], ["N", 0.1632, 0.1674, 0.5639], ["N", 0.3326, 0.4971, 0.5648], ["N", 0.5016, 0.8295, 0.565], ["N", 0.4992, 0.3354, 0.5652], ["N", 0.6709, 0.6685, 0.5645], ["N", 0.8339, 0.0014, 0.5659], ["N", 0.6659, 0.1652, 0.5622], ["N", 0.8288, 0.4976, 0.5641], ["N", 0.9996, 0.8375, 0.5634], ["N", 0.9961, 0.3346, 0.564], ["Ga", 0.1653, 0.6666, 0.5234], ["Ga", 0.3339, 0.0004, 0.5231], ["Ga", 0.1651, 0.1665, 0.5242], ["Ga", 0.3329, 0.4986, 0.5244], ["Ga", 0.5011, 0.8326, 0.5244], ["Ga", 0.5001, 0.334, 0.5243], ["Ga", 0.6675, 0.6674, 0.5243], ["Ga", 0.8337, 0.9999, 0.525], ["Ga", 0.6672, 0.1668, 0.5231], ["Ga", 0.8328, 0.4998, 0.5239], ["Ga", 0.9997, 0.8345, 0.5238], ["Ga", 0.9994, 0.3334, 0.524], ["N", 0.0, 0.5, 0.5108], ["N", 0.1667, 0.8333, 0.5108], ["N", 0.0, 0.0, 0.5108], ["N", 0.1667, 0.3333, 0.5108], ["N", 0.3333, 0.6667, 0.5108], ["N", 0.3333, 0.1667, 0.5108], ["N", 0.5, 0.5, 0.5108], ["N", 0.6667, 0.8333, 0.5108], ["N", 0.5, 0.0, 0.5108], ["N", 0.6667, 0.3333, 0.5108], ["N", 0.8333, 0.6667, 0.5108], ["N", 0.8333, 0.1667, 0.5108], ["Ga", 0.0, 0.5, 0.4705], ["Ga", 0.1667, 0.8333, 0.4705], ["Ga", 0.0, 0.0, 0.4705], ["Ga", 0.1667, 0.3333, 0.4705], ["Ga", 0.3333, 0.6667, 0.4705], ["Ga", 0.3333, 0.1667, 0.4705], ["Ga", 0.5, 0.5, 0.4705], ["Ga", 0.6667, 0.8333, 0.4705], ["Ga", 0.5, 0.0, 0.4705], ["Ga", 0.6667, 0.3333, 0.4705], ["Ga", 0.8333, 0.6667, 0.4705], ["Ga", 0.8333, 0.1667, 0.4705], ["N", 0.1667, 0.6667, 0.4573], ["N", 0.3333, 1.0, 0.4573], ["N", 0.1667, 0.1667, 0.4573], ["N", 0.3333, 0.5, 0.4573], ["N", 0.5, 0.8333, 0.4573], ["N", 0.5, 0.3333, 0.4573], ["N", 0.6667, 0.6667, 0.4573], ["N", 0.8333, 1.0, 0.4573], ["N", 0.6667, 0.1667, 0.4573], ["N", 0.8333, 0.5, 0.4573], ["N", 0.0, 0.8333, 0.4573], ["N", 1.0, 0.3333, 0.4573], ["Ga", 0.1667, 0.6667, 0.4171], ["Ga", 0.3333, 1.0, 0.4171], ["Ga", 0.1667, 0.1667, 0.4171], ["Ga", 0.3333, 0.5, 0.4171], ["Ga", 0.5, 0.8333, 0.4171], ["Ga", 0.5, 0.3333, 0.4171], ["Ga", 0.6667, 0.6667, 0.4171], ["Ga", 0.8333, 1.0, 0.4171], ["Ga", 0.6667, 0.1667, 0.4171], ["Ga", 0.8333, 0.5, 0.4171], ["Ga", 0.0, 0.8333, 0.4171], ["Ga", 1.0, 0.3333, 0.4171], ["N", 0.0, 0.5, 0.4039], ["N", 0.1667, 0.8333, 0.4039], ["N", 0.0, 0.0, 0.4039], ["N", 0.1667, 0.3333, 0.4039], ["N", 0.3333, 0.6667, 0.4039], ["N", 0.3333, 0.1667, 0.4039], ["N", 0.5, 0.5, 0.4039], ["N", 0.6667, 0.8333, 0.4039], ["N", 0.5, 0.0, 0.4039], ["N", 0.6667, 0.3333, 0.4039], ["N", 0.8333, 0.6667, 0.4039], ["N", 0.8333, 0.1667, 0.4039], ["Ga", 0.0, 0.5, 0.3636], ["Ga", 0.1667, 0.8333, 0.3636], ["Ga", 0.0, 0.0, 0.3636], ["Ga", 0.1667, 0.3333, 0.3636], ["Ga", 0.3333, 0.6667, 0.3636], ["Ga", 0.3333, 0.1667, 0.3636], ["Ga", 0.5, 0.5, 0.3636], ["Ga", 0.6667, 0.8333, 0.3636], ["Ga", 0.5, 0.0, 0.3636], ["Ga", 0.6667, 0.3333, 0.3636], ["Ga", 0.8333, 0.6667, 0.3636], ["Ga", 0.8333, 0.1667, 0.3636], ["N", 0.1667, 0.6667, 0.3504], ["N", 0.3333, 1.0, 0.3504], ["N", 0.1667, 0.1667, 0.3504], ["N", 0.3333, 0.5, 0.3504], ["N", 0.5, 0.8333, 0.3504], ["N", 0.5, 0.3333, 0.3504], ["N", 0.6667, 0.6667, 0.3504], ["N", 0.8333, 1.0, 0.3504], ["N", 0.6667, 0.1667, 0.3504], ["N", 0.8333, 0.5, 0.3504], ["N", 0.0, 0.8333, 0.3504], ["N", 1.0, 0.3333, 0.3504], ["H", 0.3333, 1.0, 0.3294], ["H", 0.1667, 0.1667, 0.3294], ["H", 0.3333, 0.5, 0.3294], ["H", 0.5, 0.8333, 0.3294], ["H", 0.6667, 0.6667, 0.3294], ["H", 0.6667, 0.1667, 0.3294], ["H", 0.8333, 0.5, 0.3294], ["H", 0.0, 0.8333, 0.3294], ["H", 1.0, 0.3333, 0.3294], ["Ga", 0.9987, 0.5029, 0.9992], ["Ga", 0.173, 0.828, 0.9978], ["Ga", 0.0063, 0.0057, 0.9971], ["Ga", 0.1731, 0.3333, 0.0025], ["Ga", 0.327, 0.655, 0.9983], ["Ga", 0.3338, 0.165, 0.0017], ["Ga", 0.5038, 0.5044, 0.9997], ["Ga", 0.6674, 0.8325, 0.001], ["Ga", 0.5018, 0.0008, 0.0008], ["Ga", 0.6655, 0.3347, 0.0033], ["Ga", 0.8333, 0.6666, 0.9996], ["Ga", 0.8329, 0.1708, 0.0012], ["N", 0.1663, 0.6638, 0.0136], ["N", 0.3338, 0.9972, 0.0128], ["N", 0.1679, 0.1647, 0.0151], ["N", 0.3386, 0.5009, 0.0142], ["N", 0.4965, 0.8297, 0.0117], ["N", 0.4978, 0.3355, 0.0134], ["N", 0.6692, 0.6681, 0.0146], ["N", 0.8366, 0.003, 0.0118], ["N", 0.6662, 0.1663, 0.0154], ["N", 0.8319, 0.5017, 0.0141], ["N", 0.0057, 0.8348, 0.0103], ["N", 0.0039, 0.3357, 0.0122], ["Ga", 0.1667, 0.6665, 0.0531], ["Ga", 0.3329, 0.9989, 0.0532], ["Ga", 0.1663, 0.1658, 0.0541], ["Ga", 0.3349, 0.5011, 0.0537], ["Ga", 0.4988, 0.8322, 0.0527], ["Ga", 0.4991, 0.3343, 0.0536], ["Ga", 0.667, 0.6663, 0.0538], ["Ga", 0.8346, 0.0005, 0.0528], ["Ga", 0.6664, 0.1663, 0.0545], ["Ga", 0.8337, 0.5011, 0.0537], ["Ga", 0.0014, 0.834, 0.052], ["Ga", 0.0008, 0.3345, 0.0531], ["N", 0.0, 0.5, 0.0666], ["N", 0.1667, 0.8333, 0.0666], ["N", 0.0, 0.0, 0.0666], ["N", 0.1667, 0.3333, 0.0666], ["N", 0.3333, 0.6667, 0.0666], ["N", 0.3333, 0.1667, 0.0666], ["N", 0.5, 0.5, 0.0666], ["N", 0.6667, 0.8333, 0.0666], ["N", 0.5, 0.0, 0.0666], ["N", 0.6667, 0.3333, 0.0666], ["N", 0.8333, 0.6667, 0.0666], ["N", 0.8333, 0.1667, 0.0666], ["Ga", 0.0, 0.5, 0.1069], ["Ga", 0.1667, 0.8333, 0.1069], ["Ga", 0.0, 0.0, 0.1069], ["Ga", 0.1667, 0.3333, 0.1069], ["Ga", 0.3333, 0.6667, 0.1069], ["Ga", 0.3333, 0.1667, 0.1069], ["Ga", 0.5, 0.5, 0.1069], ["Ga", 0.6667, 0.8333, 0.1069], ["Ga", 0.5, 0.0, 0.1069], ["Ga", 0.6667, 0.3333, 0.1069], ["Ga", 0.8333, 0.6667, 0.1069], ["Ga", 0.8333, 0.1667, 0.1069], ["N", 0.1667, 0.6667, 0.1201], ["N", 0.3333, 1.0, 0.1201], ["N", 0.1667, 0.1667, 0.1201], ["N", 0.3333, 0.5, 0.1201], ["N", 0.5, 0.8333, 0.1201], ["N", 0.5, 0.3333, 0.1201], ["N", 0.6667, 0.6667, 0.1201], ["N", 0.8333, 1.0, 0.1201], ["N", 0.6667, 0.1667, 0.1201], ["N", 0.8333, 0.5, 0.1201], ["N", 0.0, 0.8333, 0.1201], ["N", 1.0, 0.3333, 0.1201], ["Ga", 0.1667, 0.6667, 0.1603], ["Ga", 0.3333, 1.0, 0.1603], ["Ga", 0.1667, 0.1667, 0.1603], ["Ga", 0.3333, 0.5, 0.1603], ["Ga", 0.5, 0.8333, 0.1603], ["Ga", 0.5, 0.3333, 0.1603], ["Ga", 0.6667, 0.6667, 0.1603], ["Ga", 0.8333, 1.0, 0.1603], ["Ga", 0.6667, 0.1667, 0.1603], ["Ga", 0.8333, 0.5, 0.1603], ["Ga", 0.0, 0.8333, 0.1603], ["Ga", 1.0, 0.3333, 0.1603], ["N", 0.0, 0.5, 0.1735], ["N", 0.1667, 0.8333, 0.1735], ["N", 0.0, 0.0, 0.1735], ["N", 0.1667, 0.3333, 0.1735], ["N", 0.3333, 0.6667, 0.1735], ["N", 0.3333, 0.1667, 0.1735], ["N", 0.5, 0.5, 0.1735], ["N", 0.6667, 0.8333, 0.1735], ["N", 0.5, 0.0, 0.1735], ["N", 0.6667, 0.3333, 0.1735], ["N", 0.8333, 0.6667, 0.1735], ["N", 0.8333, 0.1667, 0.1735], ["Ga", 0.0, 0.5, 0.2138], ["Ga", 0.1667, 0.8333, 0.2138], ["Ga", 0.0, 0.0, 0.2138], ["Ga", 0.1667, 0.3333, 0.2138], ["Ga", 0.3333, 0.6667, 0.2138], ["Ga", 0.3333, 0.1667, 0.2138], ["Ga", 0.5, 0.5, 0.2138], ["Ga", 0.6667, 0.8333, 0.2138], ["Ga", 0.5, 0.0, 0.2138], ["Ga", 0.6667, 0.3333, 0.2138], ["Ga", 0.8333, 0.6667, 0.2138], ["Ga", 0.8333, 0.1667, 0.2138], ["N", 0.1667, 0.6667, 0.227], ["N", 0.3333, 1.0, 0.227], ["N", 0.1667, 0.1667, 0.227], ["N", 0.3333, 0.5, 0.227], ["N", 0.5, 0.8333, 0.227], ["N", 0.5, 0.3333, 0.227], ["N", 0.6667, 0.6667, 0.227], ["N", 0.8333, 1.0, 0.227], ["N", 0.6667, 0.1667, 0.227], ["N", 0.8333, 0.5, 0.227], ["N", 0.0, 0.8333, 0.227], ["N", 1.0, 0.3333, 0.227], ["H", 0.3333, 1.0, 0.2479], ["H", 0.1667, 0.1667, 0.2479], ["H", 0.3333, 0.5, 0.2479], ["H", 0.5, 0.8333, 0.2479], ["H", 0.6667, 0.6667, 0.2479], ["H", 0.6667, 0.1667, 0.2479], ["H", 0.8333, 0.5, 0.2479], ["H", 0.0, 0.8333, 0.2479], ["H", 1.0, 0.3333, 0.2479], ["P", 0.9479, 0.6008, 0.6321], ["N", 0.1601, 0.4784, 0.6685], ["O", 0.5467, 0.9316, 0.7106], ["O", 0.9306, 0.7889, 0.6734], ["P", 0.6466, 0.1483, 0.6244], ["O", 0.4429, 0.6718, 0.7053], ["O", 0.2029, 0.8556, 0.7812], ["O", 0.04, 0.3327, 0.9379], ["O", 0.6875, 0.2193, 0.9236], ["O", 0.1399, 0.3689, 0.8881], ["O", 0.7059, 0.7444, 0.8679], ["Hf", 0.2792, 0.6566, 0.6492], ["N", 0.65, 0.3212, 0.748], ["N", 0.3406, 0.8052, 0.8814], ["P", 0.2028, 0.1802, 0.9521], ["O", 0.7997, 0.6731, 0.9622], ["Hf", 0.5643, 0.5795, 0.7107], ["N", 0.2033, 0.0045, 0.6577], ["P", 0.591, 0.6691, 0.6341], ["N", 0.0535, 0.0511, 0.9597], ["O", 0.5201, 0.014, 0.6128], ["O", 0.3151, 0.7584, 0.7351], ["O", 0.1345, 0.5709, 0.8659], ["Hf", 0.708, 0.1171, 0.6913], ["O", 0.9855, 0.3311, 0.8482], ["Hf", 0.2406, 0.434, 0.9281], ["O", 0.7632, 0.9851, 0.6732], ["O", 0.9037, 0.2673, 0.6726], ["O", 0.3887, 0.1448, 0.7418], ["O", 0.3149, 0.1478, 0.9633], ["P", 0.7969, 0.6353, 0.6732], ["O", 0.8105, 0.3846, 0.7055], ["Hf", 0.0535, 0.9031, 0.8614], ["O", 0.7848, 0.1531, 0.6151], ["O", 0.2352, 0.2388, 0.9229], ["P", 0.4122, 0.7925, 0.7107], ["O", 0.6318, 0.6612, 0.7453], ["O", 0.5355, 0.5367, 0.6163], ["N", 0.9243, 0.4487, 0.7523], ["P", 0.7704, 0.8074, 0.897], ["O", 0.1313, 0.5733, 0.7798], ["N", 0.6771, 0.6679, 0.6623], ["N", 0.17, 0.9074, 0.7235], ["P", 0.4109, 0.15, 0.871], ["O", 0.2671, 0.1502, 0.7004], ["O", 0.4907, 0.3761, 0.7173], ["P", 0.238, 0.0667, 0.7289], ["O", 0.9252, 0.8565, 0.8968], ["O", 0.3259, 0.7992, 0.684], ["N", 0.7, 0.8119, 0.6188], ["P", 0.1714, 0.0028, 0.6243], ["O", 0.5362, 0.5471, 0.9615], ["Hf", 0.9054, 0.3848, 0.9339], ["O", 0.417, 0.8154, 0.9331], ["O", 0.729, 0.9235, 0.899], ["P", 0.6512, 0.184, 0.9536], ["O", 0.9533, 0.4865, 0.615], ["P", 0.9335, 0.243, 0.8215], ["P", 0.1945, 0.1307, 0.6723], ["Hf", 0.0337, 0.1242, 0.7728], ["O", 0.9229, 0.3991, 0.8914], ["O", 0.0431, 0.2104, 0.8115], ["O", 0.7971, 0.2054, 0.9646], ["O", 0.2623, 0.274, 0.6593], ["P", 0.265, 0.7163, 0.9441], ["O", 0.0485, 0.8082, 0.8247], ["P", 0.7884, 0.3319, 0.7357], ["O", 0.3508, 0.8747, 0.8284], ["O", 0.0536, 0.6427, 0.7084], ["N", 0.0207, 0.993, 0.6195], ["O", 0.6372, 0.3057, 0.9658], ["Hf", 0.9776, 0.4784, 0.6806], ["O", 0.8588, 0.9698, 0.7606], ["Hf", 0.5054, 0.777, 0.9009], ["O", 0.2952, 0.1391, 0.6129], ["O", 0.6464, 0.2799, 0.6137], ["O", 0.958, 0.5158, 0.9637], ["O", 0.6722, 0.8114, 0.9634], ["N", 0.8308, 0.5281, 0.6573], ["O", 0.794, 0.1137, 0.8265], ["O", 0.5514, 0.8766, 0.8573], ["Hf", 0.7809, 0.7768, 0.7719], ["O", 0.9249, 0.3504, 0.8013], ["Hf", 0.8516, 0.9079, 0.6511], ["O", 0.3914, 0.5802, 0.9044], ["Hf", 0.7423, 0.9039, 0.8405], ["N", 0.0878, 0.6745, 0.6511], ["O", 0.1819, 0.8791, 0.6123], ["O", 0.1582, 0.1238, 0.7438], ["P", 0.0744, 0.8532, 0.7943], ["N", 0.1608, 0.633, 0.918], ["P", 0.6722, 0.6805, 0.9512], ["O", 0.0377, 0.0898, 0.6749], ["O", 0.5458, 0.1841, 0.702], ["Hf", 0.079, 0.2886, 0.6526], ["Hf", 0.1435, 0.8189, 0.6848], ["O", 0.0905, 0.0005, 0.7942], ["O", 0.4706, 0.6757, 0.6478], ["P", 0.5285, 0.2611, 0.7259], ["P", 0.0465, 0.4138, 0.8754], ["O", 0.4912, 0.0616, 0.8647], ["O", 0.2697, 0.6361, 0.6106], ["N", 0.0672, 0.3197, 0.7613], ["N", 0.2529, 0.0579, 0.8668], ["N", 0.671, 0.6915, 0.9188], ["O", 0.714, 0.7944, 0.8077], ["O", 0.7803, 0.1886, 0.7315], ["O", 0.2231, 0.8082, 0.9612], ["N", 0.2734, 0.5962, 0.9612], ["O", 0.7547, 0.5961, 0.7031], ["N", 0.9511, 0.7453, 0.773], ["P", 0.0212, 0.4215, 0.7732], ["P", 0.1789, 0.6984, 0.8877], ["O", 0.899, 0.6826, 0.6142], ["O", 0.6307, 0.1397, 0.6552], ["O", 0.1083, 0.3109, 0.614], ["O", 0.5341, 0.0428, 0.9629], ["P", 0.4223, 0.8998, 0.8546], ["Hf", 0.1087, 0.7056, 0.7511], ["O", 0.0814, 0.7516, 0.8809], ["O", 0.2377, 0.3259, 0.967], ["O", 0.9375, 0.9778, 0.8471]]}, "definitions": "The barrier for holes is the channel's valence edge less the insulator's, and that for electrons is the insulator's conduction edge less the channel's. By our own rule, the glass's valence edge passes over one filled level for every 20 anions, which in oxides usually puts it 0.2 to 0.7 eV under the highest, and with nitrogen can put it further. Its conduction edge passes over up to as many empty levels that are spread over fewer than ten atoms.", "run_times": ["r²SCAN and HSE06 on the channel's crystal (4 atoms): 11 s on 16 vCPUs (Intel Xeon).", "melt, quench and vibrations of the glass with PET-MAD, 6 runs (108 atoms): 2,049 to 2,199 s each on 4 vCPUs (AMD EPYC).", "r²SCAN relaxation of the glass in the DFT code, 5 runs (108 atoms): 284 to 940 s each on 16 vCPUs (Intel Xeon).", "levels of the glass in the DFT code, once with HSE06 and twice with dielectric-dependent PBE0, 5 runs (108 atoms): 391 to 708 s each on 16 vCPUs (AMD EPYC, Intel Xeon).", "r²SCAN relaxation of the glass in the DFT code, with no result: 1,705 s on 16 vCPUs (Intel Xeon).", "melt and quench of the insulator on the channel with PET-MAD, 10 runs (290 atoms): 586 to 1,503 s each on 16 vCPUs (AMD EPYC, Intel Xeon).", "r²SCAN relaxation of the stack in the DFT code, 10 runs (380 atoms): 399 to 1,346 s each on 16 vCPUs (AMD EPYC, Intel Xeon)."]}